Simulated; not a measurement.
{"formula": "Pt(NH3)2(OH)Cl·H2O", "space_group": "P2_1/c", "property": "band gap", "method": {"name": "HSE06, without phonons or spin–orbit coupling, but for the values that name the coupling", "program": "dft", "known_error": "In our tests on crystals of molecules or rare-gas atoms, HSE06's gap was 2 to 4.6 eV narrower than our G₀W₀'s and 3.8 narrower than one measured band gap, though 0.3 above one edge of absorption."}, "notes": ["If this gap lies between the filled and the empty d levels of Pt, excitations within that shell can absorb light far below it.", "HSE06's band edges were sought on its k-mesh, at points where the ground state's bands lie at or near their edges, and where its own levels pointed to a narrower gap. So a place that symmetry doesn't fix is usually taken from those bands, and is only rough.", "The change that spin–orbit coupling makes to the gap is from HSE06 made self-consistent with it.", "Coordinates of k are in the reciprocal axes of the conventional cell."], "structure": {"cell": {"a": 7.733, "b": 4.176, "c": 18.868, "beta": 110.03}, "sites": [["N", "4e", 0.1232, 0.1985, 0.1093], ["N", "4e", 0.3031, 0.2419, 0.3766], ["H", "4e", 0.0072, 0.7692, 0.2383], ["H", "4e", 0.0779, -0.0231, 0.0877], ["H", "4e", 0.2221, 0.1602, 0.1606], ["H", "4e", 0.1837, 0.197, 0.5746], ["H", "4e", 0.2596, 0.0308, 0.8591], ["H", "4e", 0.2659, 0.7559, 0.24], ["H", "4e", 0.3572, 0.1405, 0.3394], ["H", "4e", 0.4056, 0.2588, 0.4278], ["H", "4e", 0.4768, 0.6972, 0.2557], ["Pt", "4e", 0.0902, 0.5296, 0.8844], ["O", "4e", 0.0683, 0.5933, 0.221], ["O", "4e", 0.3896, 0.6342, 0.7562], ["Cl", "4e", 0.2671, 0.6936, 0.0041]], "relaxed_in": "r²SCAN+rVV10", "starting_structure": "a calculated one from the Materials Project"}, "values": {"band_gap_eV": 4.64, "gap_type": "indirect, but nearly direct", "valence_top_at": "near k = (0, 0.2, 0)", "conduction_bottom_at": "near k = (0.28, 0.23, −0.69)", "least_direct_gap_eV": 4.65, "least_direct_gap_at": "near k = (0.22, 0.21, −0.39)", "band_gap_with_spin_orbit_eV": 4.51, "gap_type_with_spin_orbit": "direct, or nearly so", "least_direct_gap_with_spin_orbit_eV": 4.51}, "ground_state": {"method": "r²SCAN+rVV10", "program": "dft", "energy_above_hull_meV_per_atom": 62, "band_gap_eV": 3.26, "band_gap_with_spin_orbit_eV": 3.13, "magnetic_order": "none"}, "notes_on_the_results": {"notes": ["At their nearest, the two edges' k-points lie 0.28 Å⁻¹ apart."]}, "run_times": {"this_property": ["HSE06 single point with band energies, 2 runs (60 atoms): 71 s (8 k-points, bands at 5 k-points) and 1.9 min (15 k-points, bands at 10 k-points) on 16 vCPUs (Intel Xeon).", "HSE06+SOC single point with band energies (60 atoms, 8 k-points, bands at 5 k-points): 3.7 min on 32 vCPUs (Intel Xeon).", "Together these used 2.8 vCPU-hours."]}}